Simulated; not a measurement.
{"formula": "Mn2FeNbO6", "space_group": "R3", "property": "refractive index and optical absorption", "method": {"name": "r²SCAN+U by independent particles, moved to HSE06's gap, without excitons, local fields, phonons or spin–orbit coupling", "program": "dft", "known_error": "We have no test on magnets, and in our tests on 54 other crystals with direct gaps over 1.2 eV, it missed the refractive index measured below the gap by 3% on average."}, "notes": ["In a magnet one shift for all transitions is crude, and those within an ion's own shell, which colour many such crystals, are missing.", "The onsets share the error of HSE06's gap. In our tests on 44 magnetic insulators of 3d metals, HSE06 missed the measured gap, mostly an edge of absorption, by 0.7 eV on average, and was usually too wide.", "The remaining notes are on the crystal's structure and ground state.", "A non-collinear magnetic order, of which none was calculated, may be lower.", "In our tests on oxides, the gap in r²SCAN with a U missed measured ones by 0.5 eV on average, and was about as often too wide as too narrow.", "r²SCAN+U can choose the wrong magnetic order, or give one to a crystal that really has none."], "values": {"refractive_index_at_long_wavelengths": 2.29, "electronic_permittivity": 5.24, "refractive_index_at_589_nm": 2.46, "refractive_index_at_589_nm_by_polarisation": {"across c": 2.52, "along c": 2.32}, "birefringence_at_long_wavelengths": 0.132, "birefringence_at_589_nm": 0.196, "abbe_number": 6.4, "onset_of_direct_absorption_at_1_per_μm_eV": 2.8, "onset_above_band_gap_eV": 0.04, "onset_of_direct_absorption_at_10_per_μm_eV": 2.81, "direct_absorption_at_589_nm_per_μm": 0, "efficiency_of_an_ideal_solar_cell_0.5_μm_thick_by_direct_absorption_percent": 7.0}, "structure": {"cell": {"a": 5.263, "c": 13.979}, "sites": [["Mn", "3a", 0, 0, 0], ["Mn", "3a", 0, 0, 0.4939], ["Fe", "3a", 0, 0, 0.719], ["Nb", "3a", 0, 0, 0.2156], ["O", "9b", 0.0491, 0.3416, 0.2804], ["O", "9b", 0.0529, 0.7011, 0.7816]], "relaxed_in": "r²SCAN+U (U = 1.7 eV on Mn and 2.5 eV on Fe)", "starting_structure": "a calculated one from the Materials Project"}, "ground_state": {"method": "r²SCAN+U", "program": "dft", "energy_above_hull_meV_per_atom": 36, "magnetic_order": "antiferromagnetic"}, "notes_on_the_results": {"notes": ["Every transition is moved up by 0.91 eV, which makes the least direct gap 2.80 eV, as in HSE06. The band gap in HSE06 is 2.76 eV, and without phonons nothing is absorbed between the two.", "The transition across r²SCAN+U's least direct gap is weak: its Kane energy 2|p|²/m is 0.04 eV, as a mean over polarisations (0.06 across c and 0.01 along c). Several states lie at each end, and the Kane energy is summed over those at one end. No transition at that point up to 3.0 eV higher has a mean Kane energy of 1 eV. But absorption is strong just above that gap, so the transition across the least direct gap doesn't describe the edge.", "Up to 10 eV, the mean ε₂, smoothed, has peaks of 3.3 at 3.0 eV, 4.0 at 4.6 eV, 4.6 at 5.9 eV and 4.6 at 9.5 eV.", "Sunlight (AM1.5G) offers 3.4 mA/cm² above the band gap of 2.76 eV, of which a film 500 nm thick on a mirror, with no reflection at its front, absorbs 3.1. With only the radiative loss of a perfect absorber with that gap, a film's efficiency would be 7.0%."]}, "run_times": {"this_property": ["HSE06 single point with band energies (20 atoms, 32 k-points, bands at 4 k-points, spin-polarised): 68 s on 16 vCPUs (AMD EPYC).", "r²SCAN+U single point with independent-particle optics, 2 runs (20 atoms, 196 k-points, spin-polarised): 37 s (1 k-point for the optics, 68 empty bands) and 23 min (93 empty bands) on 16 vCPUs (AMD EPYC).", "Together these used 6.5 vCPU-hours."]}}